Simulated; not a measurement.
{"formula": "CaBi3O7", "space_group": "Pnma", "property": "relaxed structure and formation energy", "method": {"name": "r²SCAN", "program": "dft", "known_error": "On oxides and halides in our tests, it missed measured formation enthalpies by 0.07 eV per atom and volumes by 1% on average. Its competing phases and elements may have used any of our builds. Put on one zero, their energies agreed within 0.13 meV per atom in nine of ten, but about one magnetic run in fifty ended in another state."}, "notes": ["A learned potential took the relaxation's first steps, and DFT finished it. No distortion of lower symmetry was looked for, except any that an order of spins or orbitals brings, so the crystal may be unstable against one.", "The values with spin–orbit coupling rest on a further run, with no atom moved. All the others leave it out. In our tests on four compounds of Pb, formation energies lay 0.12 eV per atom below measured enthalpies on average without the coupling, and 0.03 below with it.", "The hull is built from a list of measured and predicted phases of these elements, in the same method. Most of those were relaxed by a learned potential and then loosely by DFT, which in a few left the potential's cell as it was.", "Without spin–orbit coupling, which lowers free atoms of Tl, Pb, Bi and Po, the cohesive energy is too high.", "The states at the Fermi level are averaged over about 0.1 eV.", "A label such as Bi1 counts that element's sites, in the structure's order.", "The formation energy is relative to fcc Ca, rhombohedral Bi and O₂ molecules.", "Our list of phases has no other structure of this formula, so none was compared.", "The relaxed crystal is itself among the listed phases, one from the Materials Project."], "caution": "Some of these results are doubtful; see the notes after them.", "structure": {"cell": {"a": 10.975, "b": 10.996, "c": 5.638}, "sites": [["Ca", "4c", 0.1526, 0.25, 0.2], ["Bi", "4c", 0.36, 0.25, 0.7037], ["Bi", "8d", 0.1288, 0.0125, 0.6631], ["O", "4c", 0.0429, 0.25, 0.8201], ["O", "8d", 0.0431, 0.0832, 0.3418], ["O", "8d", 0.2107, 0.6244, 0.9642], ["O", "8d", 0.2138, 0.6281, 0.4552]], "relaxed_in": "r²SCAN", "before_relaxation": {"source": "a calculated one from the Alexandria database", "space_group": "Pnma", "cell": {"a": 11.13, "b": 11.13, "c": 5.744}, "sites": [["Ca", "4c", 0.1497, 0.25, 0.1943], ["Bi", "4c", 0.3579, 0.25, 0.6968], ["Bi", "8d", 0.1307, 0.0125, 0.6553], ["O", "4c", 0.0419, 0.25, 0.821], ["O", "8d", 0.0411, 0.085, 0.3416], ["O", "8d", 0.2128, 0.6237, 0.9552], ["O", "8d", 0.2194, 0.6273, 0.4461]]}}, "values": {"formation_energy_eV_per_atom": -1.416, "energy_above_hull_meV_per_atom": 112, "cohesive_energy_eV_per_atom": 4.04, "band_gap_eV": 0.0, "states_at_fermi_level_per_eV_per_atom": 0.26, "unenhanced_sommerfeld_coefficient_mJ_per_K2_per_mol_of_atoms": 0.62, "density_g_per_cm3": 7.6, "volume_Å3_per_atom": 15.47, "magnetic_order": "none", "formation_energy_with_spin_orbit_eV_per_atom": -1.293, "band_gap_with_spin_orbit_eV": 0.0, "states_at_fermi_level_with_spin_orbit_per_eV_per_atom": 0.27, "dimensions_of_bonding": 3, "is_polar": false, "nearest_neighbours_Å": {"Bi–O": 2.01, "Ca–O": 2.33}, "neighbours": {"Ca": "7 O at 2.33 to 2.52 Å", "Bi1": "5 O (1 at 2.01, 2 at 2.08 and 2 at 2.11 Å) [BiO₅ square pyramid]", "Bi2": "7 O at 2.15 to 2.91 Å", "O1": "3 Bi (1 at 2.01 and 2 at 2.91 Å) and 1 Ca at 2.46 Å", "O2": "2 Bi at 2.16 and 2.18 Å and 1 Ca at 2.33 Å", "O3": "3 Bi (1 at 2.08, 1 at 2.42 and 1 at 2.44 Å) and 1 Ca at 2.52 Å", "O4": "3 Bi (1 at 2.11, 1 at 2.15 and 1 at 2.70 Å, the nearest two 131° apart) and 1 Ca at 2.42 Å"}, "shortest_distances_of_other_pairs_Å": {"Bi–Bi": 3.38, "Ca–Bi": 3.61}, "lowest_mixture_of_other_formulas": [{"formula": "Bi4O7", "space_group": "P-1", "share_of_atoms": 0.5, "formation_energy_eV_per_atom": -1.197, "structure_is_from": "the Materials Project"}, {"formula": "Ca2Bi2O7", "space_group": "Imma", "share_of_atoms": 0.5, "formation_energy_eV_per_atom": -1.86, "structure_is_by_analogy": true}], "energy_above_that_mixture_meV_per_atom": 112}, "notes_on_the_results": {"notes": ["Through its 7 O, Ca shares edges with 8 Bi, and corners with 3 Bi. Through its 5 O, Bi1 shares edges with 2 Ca and 2 Bi, and corners with 1 Ca and 6 Bi (Bi–O–Bi 108 to 136°). Through its 7 O, Bi2 shares edges with 3 Ca and 4 Bi, and corners with 1 Ca and 4 Bi.", "No lower state came from starting with parallel or opposed spins. The first, coarse run had moments, which died in the relaxation.", "Its Fermi level lies about 0.4 eV below a gap of about 0.4 eV, with 4 holes between them for every 44 atoms.", "By the formula's charges, its Bi has a partly filled s shell, so in the real crystal those ions may split into two valences and open a gap. In our tests BaBiO₃, SrBiO₃ and BiO₂ were metals with one Bi site, but had gaps in lower forms with two."]}, "run_times": {"relaxation_and_ground_state": ["The learned potential PET-MAD, first guess at the structure, which DFT may not use (44 atoms): 20 s on 4 vCPUs (AMD EPYC).", "r²SCAN single point, 6 runs (44 atoms): from 17 s (32 k-points, light settings) to 3.4 min (45 k-points, spin-polarised, light settings) on 4 vCPUs, summing to 7.4 min.", "r²SCAN single point, 3 runs: from 27 s (88 atoms, 16 k-points, spin-polarised, light settings) to 50 s (44 atoms, 45 k-points, spin-polarised, light settings) on 16 vCPUs, summing to 1.8 min.", "r²SCAN single point, 3 runs (44 atoms, 45 k-points, spin-polarised, light settings): 3 to 5 s each on one H100 GPU, summing to 11 s.", "r²SCAN relaxation (44 atoms, 72 k-points, spin-polarised, 7 steps): 69 s on 16 vCPUs (AMD EPYC).", "r²SCAN relaxation (44 atoms, 72 k-points, spin-polarised, 7 steps): 7 s on one H100 GPU.", "r²SCAN single point with band energies (44 atoms, 72 k-points, bands at 93 k-points): 4 s on one H100 GPU.", "r²SCAN single point with density of states (44 atoms, 45 k-points, 360-point k-mesh for the density of states): 49 s on 16 vCPUs (AMD EPYC).", "r²SCAN+SOC single point with density of states (44 atoms, 45 k-points, 360-point k-mesh for the density of states): 4.0 min on 16 vCPUs (Intel Xeon).", "Together these used 2.6 vCPU-hours and 23 s of an H100."]}}